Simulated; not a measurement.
{"material": "amorphous SiO₂/largely crystalline HfO₂ with an oxide layer of 75% Be and 25% Th", "family": "dipole layers between amorphous silica and largely crystalline hafnia", "design": {"dopant": "Be", "codopant": "Th", "share": 25}, "added_cations_1e14_per_cm2": {"Be": 5.44, "Th": 1.81}, "method": "Learned potentials made this structure. NEP89 quenched the two films, and PET-MAD relaxed them, and then, with every mass set to 25 u, melted the middle of the stack at 5000 K, held it at 3200 K for 4.5 ps, cooled it to 1400 K in 9 ps and then to 100 K, and relaxed it. r²SCAN at 500 eV (PAW, Γ point, dipole correction) then relaxed it for up to 12 steps, towards 0.12 eV/Å. Atoms tagged 0 stayed where the potentials put them, and those tagged 2 moved as one body. The undoped stacks' and crystalline oxides' values were calculated beforehand in the DFT code, with the same PAW files. A threshold shift is the vacuum step of a blank, which is the same stack with a layer of HfO₂, less this stack's.", "check_against_measurements": "This method missed its check: for six elements, differences between mean shifts were 0.32 V off, where 0.25 was allowed and predicting no change gives 0.44. That supports a large change's direction, and not its size. The other quantities are unchecked. No measured shift was compared for Be. No measured shift was compared for Th.", "limits": "There is no silicon channel, gate metal or fixed charge, and the layer was put at the interface by hand. The potentials have no explicit long-range electrostatics. PET-MAD's energies favour large dipoles more than r²SCAN's do, so it probably exaggerates differences between layers. The slab's free faces can set its gap. The melt's height is fixed by an assumed volume for each oxide, which the added thickness mostly repeats.", "note": "This is one small glass. Its step scatters from glass to glass by 0.6 to 1.2 V, depending on the layer, so only the mean of many is a prediction. A state's shares are as the DFT code divides it among the atoms, and another division would give other shares.", "zero_of_the_shifts": "The blank only adds HfO₂ to HfO₂, which should shift nothing, yet its vacuum step lies 0.26 ± 0.05 V from that of the stack with no layer, for an unknown cause. So the zero of these shifts is unsure by about that much, and those from the blank were mostly more negative than the measured ones. This layer's mean shift is negative from the blank and positive from the stack with no layer, so the calculation doesn't show which way it moves a threshold.", "threshold_shift_of_all_cells_V": {"mean": -0.109, "standard_error": 0.065, "cells": 127, "mean_from_the_stack_with_no_layer": 0.157}, "r2SCAN": {"vacuum_step_hafnia_less_silica_eV": -2.466, "slab_gap_eV": 3.487, "highest_filled_state_shares": {"Si": 0.04, "O": 0.94, "Hf": 0.0, "Th": 0.0, "Be": 0.01}, "lowest_empty_state_shares": {"Si": 0.0, "O": 0.39, "Hf": 0.61, "Th": 0.0, "Be": 0.0}, "threshold_shift_V": 0.922, "largest_force_left_eV_per_angstrom": 0.11, "dopants": {"Be": {"effective_coordination_number": 3.09, "oxygen_bond_angstrom": 1.551, "share_of_its_oxygens_on_Si": 0.59, "share_of_its_oxygens_on_Hf": 0.41}, "Th": {"effective_coordination_number": 5.92, "oxygen_bond_angstrom": 2.379, "share_of_its_oxygens_on_Si": 0.29, "share_of_its_oxygens_on_Hf": 0.79}}, "Si_O_Si_bridges": 40, "oxygens_on_one_Si": 16, "O_O_bonds": 0}, "structure_from_the_learned_potentials": {"cell_angstrom": [10.5, 10.5, 28.0], "elements": "Si O Si Si Si O O O O Si O O Si O O O O O Si O O Si O O Si Si O Si O Si O O O O Si O O Si O Si O O O Si Si O Si Si Si O Si O O O Si O O O O O O O O Si O O O O O Si O O Hf O Hf O O O O O O Hf O O O Hf Hf O Hf O O Hf Hf Hf O O Hf O Hf O O Hf Hf Hf O Hf O O O Hf O O Hf Hf Hf O O O O O O Hf O O Hf O O O O O O O O O O Hf O O Hf Hf O O O O Th O O O Be O Be Be Be O O Th O O O Be Be O", "tags": "000010011100010000011100110110011101101110000110110000111001101111001000221212122212212122222111211121122122221122122121122111222221111112111111111111111111111111", "positions_angstrom": [[8.664, 9.329, 6.258], [10.185, 8.838, 6.197], [7.684, 6.596, 6.111], [7.259, 2.282, 8.537], [7.423, 7.43, 11.626], [2.057, 10.131, 6.179], [5.978, 1.662, 7.744], [2.653, 5.639, 11.298], [9.752, 4.858, 14.832], [2.73, 2.327, 9.19], [9.453, 3.037, 5.264], [3.985, 9.291, 7.654], [4.941, 5.082, 6.284], [2.039, 9.742, 10.553], [10.035, 4.465, 7.514], [1.264, 8.725, 8.243], [8.048, 9.364, 7.778], [1.68, 3.224, 8.311], [7.469, 8.053, 8.578], [1.106, 3.305, 17.102], [3.33, 7.561, 9.59], [0.31, 8.532, 15.981], [6.226, 5.941, 5.768], [8.746, 0.332, 5.648], [5.219, 4.339, 9.183], [0.56, 4.681, 13.878], [8.416, 2.32, 7.422], [7.696, 1.422, 11.502], [4.11, 3.206, 9.386], [5.539, 1.998, 6.198], [4.389, 0.881, 5.927], [0.417, 5.703, 12.608], [0.821, 7.381, 10.547], [7.851, 1.65, 9.888], [3.386, 0.126, 6.969], [2.202, 1.886, 10.6], [0.468, 4.924, 9.962], [2.026, 5.938, 6.132], [8.356, 8.075, 12.818], [5.688, 9.684, 11.584], [6.712, 3.746, 9.055], [6.88, 1.986, 5.275], [7.811, 8.13, 5.51], [4.512, 8.522, 8.956], [0.859, 4.606, 8.428], [9.101, 1.625, 12.286], [0.01, 1.673, 13.156], [1.22, 8.806, 6.622], [1.078, 5.879, 11.142], [5.094, 5.477, 10.367], [9.922, 4.499, 5.885], [8.8, 5.603, 5.489], [1.813, 5.718, 7.733], [5.887, 7.891, 8.437], [8.067, 8.36, 14.36], [10.184, 1.363, 14.743], [5.945, 8.098, 11.896], [4.932, 5.23, 7.888], [3.539, 5.602, 5.666], [1.076, 0.646, 12.62], [1.66, 8.486, 15.126], [0.9, 5.006, 5.368], [4.919, 9.612, 10.138], [1.735, 8.445, 9.766], [7.924, 7.906, 10.132], [7.247, 5.871, 11.876], [4.967, 3.49, 5.974], [1.839, 7.519, 5.879], [8.142, 7.538, 17.995], [8.409, 1.913, 5.851], [7.998, 6.759, 7.726], [3.024, 1.074, 8.212], [6.168, 5.187, 21.21], [7.279, 3.438, 20.919], [4.6, 0.046, 18.622], [10.001, 10.435, 20.722], [3.779, 10.458, 15.322], [7.61, 1.688, 22.733], [4.992, 10.401, 12.848], [4.801, 1.685, 22.685], [10.0, 3.43, 20.718], [3.503, 10.435, 22.308], [0.271, 8.644, 19.154], [2.031, 10.434, 20.916], [7.281, 10.44, 20.92], [3.467, 8.398, 15.832], [0.916, 1.684, 21.199], [4.254, 6.894, 14.646], [0.918, 8.685, 21.201], [2.359, 8.686, 22.731], [2.358, 1.687, 22.724], [8.755, 3.435, 22.306], [0.918, 5.184, 21.2], [10.063, 3.287, 18.471], [5.875, 5.172, 15.384], [8.32, 10.225, 17.526], [6.168, 8.689, 21.208], [0.623, 3.202, 13.225], [9.85, 6.824, 18.623], [8.91, 4.961, 18.125], [4.752, 10.438, 20.725], [4.609, 6.786, 18.617], [4.091, 4.702, 14.58], [8.755, 10.437, 22.308], [7.612, 5.186, 22.736], [5.533, 0.686, 14.592], [10.053, 1.686, 22.678], [4.802, 5.186, 22.684], [2.03, 6.935, 20.918], [6.165, 1.688, 21.209], [3.137, 9.673, 17.637], [4.761, 2.561, 14.287], [3.504, 6.934, 22.31], [3.501, 3.435, 22.308], [9.949, 10.449, 18.661], [9.998, 6.934, 20.718], [4.802, 8.684, 22.681], [0.81, 1.45, 18.866], [2.358, 5.185, 22.73], [3.718, 4.092, 16.574], [9.0, 2.71, 16.704], [8.758, 6.935, 22.309], [7.612, 8.691, 22.735], [8.758, 1.752, 18.983], [4.763, 3.54, 18.43], [7.348, 1.584, 15.333], [4.75, 6.935, 20.725], [10.053, 5.183, 22.674], [4.75, 3.435, 20.726], [2.03, 3.437, 20.913], [10.054, 8.68, 22.677], [6.961, 9.473, 14.869], [0.248, 7.118, 16.837], [5.703, 8.712, 18.997], [3.57, 1.796, 18.082], [6.997, 8.777, 17.005], [3.385, 5.069, 18.828], [7.28, 6.938, 20.925], [7.32, 1.616, 17.508], [2.074, 5.138, 17.235], [5.366, 7.555, 16.773], [5.887, 5.314, 19.007], [5.911, 1.691, 19.112], [0.749, 5.197, 18.97], [2.044, 1.164, 16.577], [2.983, 6.997, 17.286], [9.462, 8.681, 15.113], [6.38, 3.387, 17.254], [5.483, 3.035, 12.946], [1.958, 4.961, 14.798], [8.895, 1.802, 15.377], [1.8, 0.58, 11.275], [5.707, 6.729, 15.348], [5.049, 4.51, 12.795], [6.569, 2.318, 12.219], [7.949, 4.818, 16.094], [0.448, 9.966, 16.854], [5.838, 0.108, 17.007], [7.166, 10.374, 11.513], [5.871, 5.286, 11.752], [3.704, 6.213, 10.463], [7.38, 7.148, 15.264]]}, "structure_after_r2SCAN": {"cell_angstrom": [10.5, 10.5, 28.0], "elements": "Si O Si Si Si O O O O Si O O Si O O O O O Si O O Si O O Si Si O Si O Si O O O O Si O O Si O Si O O O Si Si O Si Si Si O Si O O O Si O O O O O O O O Si O O O O O Si O O Hf O Hf O O O O O O Hf O O O Hf Hf O Hf O O Hf Hf Hf O O Hf O Hf O O Hf Hf Hf O Hf O O O Hf O O Hf Hf Hf O O O O O O Hf O O Hf O O O O O O O O O O Hf O O Hf Hf O O O O Th O O O Be O Be Be Be O O Th O O O Be Be O", "tags": "000010011100010000011100110110011101101110000110110000111001101111001000221212122212212122222111211121122122221122122121122111222221111112111111111111111111111111", "positions_angstrom": [[8.664, 9.329, 6.258], [10.185, 8.838, 6.197], [7.684, 6.596, 6.111], [7.259, 2.282, 8.537], [7.39, 7.281, 11.486], [2.057, 10.131, 6.179], [5.978, 1.662, 7.744], [2.587, 5.666, 11.364], [9.433, 4.779, 14.697], [2.719, 2.318, 9.185], [9.453, 3.037, 5.264], [3.985, 9.291, 7.654], [4.941, 5.082, 6.284], [2.038, 9.725, 10.59], [10.035, 4.465, 7.514], [1.264, 8.725, 8.243], [8.048, 9.364, 7.778], [1.68, 3.224, 8.311], [7.469, 8.053, 8.578], [0.785, 3.021, 16.764], [3.324, 7.564, 9.607], [0.044, 8.251, 15.739], [6.226, 5.941, 5.768], [8.746, 0.332, 5.648], [5.195, 4.321, 9.167], [0.246, 4.636, 13.756], [8.416, 2.32, 7.422], [7.648, 1.278, 11.434], [4.102, 3.183, 9.384], [5.539, 1.998, 6.198], [4.389, 0.881, 5.927], [0.217, 5.694, 12.52], [0.797, 7.395, 10.521], [7.806, 1.534, 9.84], [3.386, 0.126, 6.969], [2.193, 1.874, 10.602], [0.458, 4.922, 9.953], [2.026, 5.938, 6.132], [8.322, 7.932, 12.657], [5.651, 9.555, 11.503], [6.7, 3.726, 9.098], [6.88, 1.986, 5.275], [7.811, 8.13, 5.51], [4.512, 8.522, 8.956], [0.859, 4.606, 8.428], [9.09, 1.412, 12.155], [-0.064, 1.586, 13.056], [1.22, 8.806, 6.622], [1.016, 5.9, 11.128], [5.019, 5.455, 10.349], [9.922, 4.499, 5.885], [8.8, 5.603, 5.489], [1.813, 5.718, 7.733], [5.887, 7.891, 8.437], [7.794, 8.099, 14.138], [10.047, 1.232, 14.627], [5.9, 7.953, 11.738], [4.932, 5.23, 7.888], [3.539, 5.602, 5.666], [1.172, 0.668, 12.691], [1.32, 8.234, 14.779], [0.9, 5.006, 5.368], [4.904, 9.641, 10.075], [1.74, 8.448, 9.762], [7.97, 7.86, 10.088], [7.221, 5.725, 11.725], [4.967, 3.49, 5.974], [1.839, 7.519, 5.879], [7.822, 7.016, 17.422], [8.409, 1.913, 5.851], [7.998, 6.759, 7.726], [3.024, 1.074, 8.212], [5.825, 4.884, 20.847], [6.937, 3.134, 20.556], [4.276, -0.258, 18.247], [9.658, 10.131, 20.359], [3.45, 10.248, 15.031], [7.267, 1.385, 22.37], [4.827, 10.21, 12.703], [4.458, 1.381, 22.322], [9.657, 3.127, 20.355], [3.161, 10.131, 21.946], [-0.086, 8.344, 18.812], [1.688, 10.13, 20.554], [6.938, 10.136, 20.557], [3.159, 8.147, 15.449], [0.573, 1.381, 20.836], [3.965, 6.682, 14.245], [0.575, 8.381, 20.838], [2.016, 8.382, 22.368], [2.016, 1.384, 22.362], [8.413, 3.131, 21.944], [0.575, 4.88, 20.837], [9.773, 3.002, 18.152], [5.42, 5.009, 15.347], [7.976, 9.888, 17.368], [5.826, 8.385, 20.845], [0.368, 3.161, 13.103], [9.536, 6.502, 18.29], [8.569, 4.647, 17.994], [4.409, 10.134, 20.362], [4.308, 6.499, 18.226], [3.816, 4.488, 14.315], [8.412, 10.133, 21.945], [7.269, 4.882, 22.373], [5.296, 0.481, 14.437], [9.71, 1.382, 22.315], [4.459, 4.883, 22.321], [1.687, 6.631, 20.555], [5.822, 1.384, 20.846], [2.876, 9.287, 17.3], [4.56, 2.352, 14.062], [3.161, 6.63, 21.947], [3.159, 3.131, 21.946], [9.686, 10.185, 18.329], [9.656, 6.63, 20.355], [4.459, 8.381, 22.318], [0.503, 1.209, 18.592], [2.016, 4.881, 22.367], [3.332, 3.672, 16.211], [8.662, 2.555, 16.425], [8.415, 6.632, 21.946], [7.269, 8.388, 22.372], [8.472, 1.468, 18.655], [4.406, 3.219, 18.037], [7.171, 1.256, 15.06], [4.408, 6.632, 20.362], [9.711, 4.879, 22.312], [4.408, 3.131, 20.363], [1.688, 3.133, 20.55], [9.711, 8.376, 22.314], [6.684, 9.203, 14.63], [0.052, 6.835, 16.584], [5.465, 8.416, 18.645], [3.25, 1.464, 17.738], [6.721, 8.49, 16.695], [3.092, 4.78, 18.438], [6.937, 6.635, 20.562], [7.042, 1.344, 17.213], [1.74, 4.868, 16.871], [5.04, 7.398, 16.392], [5.578, 5.031, 18.608], [5.6, 1.39, 18.768], [0.447, 4.93, 18.621], [1.74, 0.961, 16.118], [2.731, 6.671, 16.861], [9.076, 8.375, 15.082], [6.044, 3.064, 16.901], [5.404, 2.863, 12.824], [1.655, 4.863, 14.653], [8.667, 1.639, 15.138], [1.852, 0.568, 11.296], [5.364, 6.538, 15.009], [5.022, 4.344, 12.678], [6.555, 2.189, 12.168], [7.568, 4.716, 15.985], [0.188, 9.705, 16.559], [5.541, -0.13, 16.649], [7.121, 10.239, 11.504], [5.83, 5.167, 11.674], [3.654, 6.213, 10.499], [6.998, 6.827, 14.803]]}, "run_times": ["melt and quench of 2 cells with the learned potential PET-MAD, 64 runs (162 atoms): 2,350 to 7,315 s each on 4 vCPUs (AMD EPYC, Intel Xeon).", "r²SCAN relaxation, 128 runs (162 atoms): 141 to 1,270 s each on 16 vCPUs (AMD EPYC, Intel Xeon).", "HSE06 single point, 4 runs (162 atoms): 645 to 1,052 s each on 16 vCPUs (AMD EPYC, Intel Xeon)."]}